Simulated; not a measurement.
{"formula": "Sc3Ru3GeP2", "space_group": "P-62m", "property": "surface energy and work function", "of": {"face": "(0 0 0 1)", "terminations": ["Ru3P2, with Sc3Ge at 1.83 Å beneath it as cut", "Sc3Ge, with Ru3P2 at 1.83 Å beneath it as cut"]}, "method": {"name": "r²SCAN on a slab", "program": "dft", "known_error": "In our r²SCAN tests, work functions were 0.2 eV too low on average and up to 0.7 (37 faces of 16 crystals), and five elements' mean surface energies within 21% of measurement; compounds' are untested."}, "notes": ["The surface stress is rough: in our test on one face of a metal, it went from 0.8 to 1.9 N/m with the mesh and the thickness.", "The cut breaks 23.8 Sc–Ru (2.86 to 3.01 Å), 15.9 Sc–P (2.70 Å) and 7.9 Ru–Ge (2.48 Å) bonds per nm², for the two new faces together.", "The slab's two sides differ, so its energy and stress are their means, and any pair of numbers is in the order of the terminations.", "The slab is bare and stoichiometric. A learned potential (PET-OMat) chose its cut and starting positions, from which r²SCAN relaxed it, with its middle held. A reconstruction may have been missed, and no other thickness was tried."], "structure": {"cell": {"a": 6.602, "c": 3.665}, "sites": [["Sc", "3f", 0.4151, 0, 0], ["Ru", "3g", 0.7476, 0, 0.5], ["Ge", "1a", 0, 0, 0], ["P", "2d", "1/3", "2/3", 0.5]], "relaxed_in": "r²SCAN", "starting_structure": "a calculated one from the Open Quantum Materials Database", "slab": {"atoms": 27, "thickness_A": 11.0, "surface_cell": {"a": 6.6, "b": 6.6, "gamma": 120.0}}}, "values": {"mean_surface_energy_J_per_m2": 2.41, "work_function_eV": [4.9, 3.84], "mean_tensile_surface_stress_averaged_over_directions_N_per_m": 1.8, "outer_atoms_move_out_from_slab_middle_A": [{"Ru": -0.17, "P": 0.12}, {"Sc": -0.1, "Ge": 0.15}]}, "ground_state": {"method": "r²SCAN", "program": "dft", "energy_above_hull_meV_per_atom": 0, "magnetic_order": "none"}, "run_times": {"this_property": ["The learned potential PET-OMat, first guess at the structure, which DFT may not use (9 atoms): 12 s on 4 vCPUs (AMD EPYC).", "The learned potential PET-OMat, screening and relaxations of candidate slabs, 3 runs (at most 112 atoms): from 30 s (1 face) to 2.9 min (11 faces) on 16 vCPUs, summing to 4.4 min.", "r²SCAN relaxation in a fixed cell, 3 runs (cell with vacuum): from 17 s (27 atoms, 36 k-points, 5 steps) to 2.8 min (45 atoms, 25 k-points, 7 steps) on 16 vCPUs, summing to 4.1 min.", "r²SCAN single point, 3 runs (cell with vacuum): from 18 s (27 atoms, 81 k-points) to 2.0 min (45 atoms, 64 k-points) on 16 vCPUs, summing to 3.9 min.", "r²SCAN single point, 3 runs (9 atoms): from 37 s (1,458 k-points) to 2.4 min (1,728 k-points) on 4 vCPUs (Intel Xeon), summing to 5.0 min.", "Together these used 3.7 vCPU-hours.", "These runs were for 3 cuts of its faces together."]}}